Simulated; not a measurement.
{"formula": "Y3Si4", "space_group": "Cmcm", "property": "plasma frequency and Fermi velocity", "method": {"name": "r²SCAN", "program": "The DFT code and BoltzTraP2 26.3.1", "known_error": "In our tests on 28 metals, its plasma frequencies missed the measured ones by 13% in the median and were mostly too high, most of all in the magnets Fe and FeSn, at 1.7 and 2.6 times the measured."}, "notes": ["BoltzTraP2 interpolated the bands from 947 irreducible k-points. The sums over the Fermi surface are at 300 K, without spin–orbit coupling. The plasma frequency is Drude's, unscreened. All electrons are taken to have one mean free path λ, which isn't calculated. Correlations that make electrons heavier are left out."], "structure": {"cell": {"a": 3.995, "b": 10.528, "c": 13.698}, "sites": [["Y", "4c", 0, 0.024, 0.25], ["Y", "8f", 0, 0.3184, 0.0983], ["Si", "4a", 0, 0, 0], ["Si", "4c", 0, 0.7443, 0.25], ["Si", "8f", 0, 0.3938, 0.6068]], "relaxed_in": "r²SCAN", "starting_structure": "a calculated one, made by putting other elements into a structure from the Materials Project or the Crystallography Open Database and relaxing it with the learned potential PET-OMat"}, "values": {"plasma_frequency_eV": 3.15, "rms_fermi_velocity_1e5_m_per_s": 5.24, "resistivity_times_mean_free_path_1e-16_ohm_m2": 27.0, "lowest_plasma_frequency_eV": 2.71, "highest_plasma_frequency_eV": 3.53, "resistivity_times_mean_free_path_along_best_axis_1e-16_ohm_m2": 23.2, "resistivity_times_mean_free_path_along_worst_axis_1e-16_ohm_m2": 34.8}, "ground_state": {"method": "r²SCAN", "program": "dft", "energy_above_hull_meV_per_atom": 43, "magnetic_order": "none"}, "notes_on_the_results": {"notes": ["The plasma frequency is 3.53 eV along c, 3.16 along a and 2.71 along b, with a root mean square of 3.15.", "The resistivity times λ is 23.2 × 10⁻¹⁶ Ω m² along c, 25.4 along a and 34.8 along b, with a harmonic mean of 27.0."]}, "run_times": {"this_property": ["r²SCAN single point with band energies, 7 runs (14 atoms, 160 k-points): from 8 s (bands at 60 k-points) to 27 s (bands at 947 k-points) on 16 vCPUs (AMD EPYC), summing to 2.1 min.", "BoltzTraP2, band interpolation and Boltzmann transport, 4 runs (14 atoms, 7 bands): from 2 s (60 irreducible k-points) to 6 s (947 irreducible k-points) on 4 vCPUs (AMD EPYC), summing to 15 s.", "Together these used 35 vCPU-minutes."]}}